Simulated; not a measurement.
{"material": "Hf0.5Zr0.5O2 with Mg on 3.12% of the cation sites and compensating vacancies on 1.56% of the O sites, as a (001) film at -3% biaxial strain", "series": ["Hf0.5Zr0.5O2 with 1 X on cation sites and 1 anion vacancy, in a cell of 32 formula units, as a (001) film at -3% strain: the element X changes", "Hf0.5Zr0.5O2 with 1 Mg on cation sites and 1 anion vacancy, in a cell of 32 formula units, as a (001) film: the strain changes", "Fluorite oxides with 1 Mg on cation sites and 1 anion vacancy, in a cell of 32 formula units, as a (001) film at -3% strain: the host changes"], "method": "Plane-wave PAW DFT in our DFT code, with static nuclei, in a neutral periodic cell of 32 formula units, Zr16Hf15MgO63. Structures were searched with the learned potential PET-MAD, which also proposed the steps, and relaxed on r²SCAN+rVV10's forces at the k-point (¼, ¼, ¼). Values in r²SCAN, PBEsol and LDA are each relaxed again in that functional, on its own lattice, and HSE06's are single points on the r²SCAN+rVV10 structures. Energies, gaps and charges are taken on four k-points that include Γ, after a search for lower electronic states, which also tries spin in the main method, and in the others if the gap is narrow. A gap is between the last filled and the first empty level there, a defect's included. The smooth cutoff is centred at 570 eV, or 510 eV in HSE06. The film is a bulk cell with no surfaces, whose plane is held at this strain from the same composition's stress-free polar phase (positive is tensile). It can stretch and shear out of that plane. The polar phase's long axis is a, its polar and spacer layers alternate along b, and its polar axis is c. Space groups are those of the pure oxides. Each phase was tested for a plateau by relaxing its atoms further, towards 0.001 eV/Å, and then its cell if they moved, and any fall of over 0.5 meV per formula unit was kept. The cations are in one fixed quasi-random arrangement. Coordinations are Hoppe's effective ones, with their weighted bond lengths. PET-MAD tried each compensating vacancy or guest anion on each site in turn, separately in each stress-free phase. The search for the tetragonal phase leans against forms in which Hf and Zr lose their eighth bond, and of two searches for a sevenfold phase, one that keeps it whole is preferred to one that half collapses. Each rival phase is clamped to the same plane, in the lowest of the orientations that fit it best. The polar phase has the film's named orientation, and is listed again in its own lowest one, which is the fair match for its rivals. Lattices are in the first one's axes. The orientations that are tried follow the pure phase's shape and symmetry, so with dopants or vacancies an untried one can lie lower. The other methods keep the main one's orientations, which needn't be their lowest, as the functionals differ in how far they favour a denser one. A phase that wasn't found may last in an orientation that fits less well. Two cells' levels are lined up by the mean electrostatic potential at their O atoms. There is no vibrational, surface or interface energy.", "known_errors": ["The checks against measurements give mean differences, for r²SCAN+rVV10 unless another method is named. Our marks were set beforehand. A value's is in brackets, and changes between compositions or stresses have to be within 50% of their size, with 80% going the right way.", "The polar phase's lattice constants, against measured ones of HfO2 with Ce, Y or Zr and of ZrO2: 0.6% off on 16 values (mark 1%). This met our marks.", "The HSE06 gap, against a film of Hf0.5Zr0.5O2: 6% too high on 1 value (mark 10%). This met our marks.", "The tetragonal phase's energy over the monoclinic's at 0 K, against the heats of that change in hot HfO2 and ZrO2: 28% too high on 2 values (mark 30%); the change is 98% off. This missed our marks.", "Whether the dopants with which one lab found a high remanent polarisation (Y, La, Sr, Ba, Nd, Sm and Er) favour polar over monoclinic HfO2, at 6.25%, more than those with a low one (Al, Ga, In, Mg, Co and Ni): 42 of 42 pairs go the right way. This met our marks. The order within either group wasn't tested.", "Which way HfO2's phases move with more Y, Sr, Ba, Mg or Ce, against experiment: 5 of 6 go the right way. This met our marks. The wrong one is Mg's.", "Other dopants weren't checked, nor the effects of vacancies or strain.", "VASP's r²SCAN+rVV10 differs by 6% on 23 energies (of 36 meV per formula unit on average).", "In undoped crystals, on 33 energies (of 47 meV per formula unit on average), the differences from the RPA are 6% for r²SCAN+rVV10, 33% for r²SCAN, 13% for PBEsol, 35% for LDA and 50% for HSE06.", "A doped cell's stress-free phases are searched twice, the second time harder. So a lower form may remain.", "Another quasi-random arrangement of the dopants changed 84 energies between phases by 24% on average, and 28 meV per formula unit at most."], "energy_over_the_polar_phase_meV_per_formula_unit": {"monoclinic (P2₁/c)": {"r²SCAN+rVV10": -27.0, "r²SCAN": -42.5, "PBEsol": -41.4, "LDA": -28.1, "HSE06": -49.0, "methods_agree_on_the_sign": "yes"}, "antipolar orthorhombic (Pbca)": {"r²SCAN+rVV10": -87.1, "r²SCAN": -80.8, "PBEsol": -80.8, "LDA": -86.1, "HSE06": -82.8, "methods_agree_on_the_sign": "yes"}, "tetragonal (P4₂/nmc)": {"r²SCAN+rVV10": 4.0, "r²SCAN": 8.6, "PBEsol": 2.6, "LDA": -12.5, "HSE06": 1.3, "methods_agree_on_the_sign": "no"}, "best-oriented polar": {"r²SCAN+rVV10": -61.9, "r²SCAN": -59.4, "PBEsol": -58.8, "LDA": -61.8, "HSE06": -63.6, "methods_agree_on_the_sign": "yes"}}, "lowest_of_these": {"r²SCAN+rVV10": "antipolar", "r²SCAN": "antipolar", "PBEsol": "antipolar", "LDA": "antipolar", "HSE06": "antipolar"}, "changes": {"from": "Hf0.5Zr0.5O2 with Mg on 3.12% of the cation sites and compensating vacancies on 1.56% of the O sites, as a (001) film at 0% biaxial strain", "the monoclinic (P2₁/c) phase's energy over that of the polar phase in the film's named orientation, in meV per formula unit": {"r²SCAN+rVV10": 5.4, "r²SCAN": 3.4, "PBEsol": 6.6, "LDA": 8.9, "HSE06": 5.3, "methods_agree_on_the_sign": "yes"}, "the antipolar orthorhombic (Pbca) phase's energy over that of the polar phase in the film's named orientation, in meV per formula unit": {"r²SCAN+rVV10": -75.1, "r²SCAN": -72.4, "PBEsol": -71.2, "LDA": -74.8, "HSE06": -76.0, "methods_agree_on_the_sign": "yes"}, "the tetragonal (P4₂/nmc) phase's energy over that of the polar phase in the film's named orientation, in meV per formula unit": {"r²SCAN+rVV10": -39.5, "r²SCAN": -36.8, "PBEsol": -39.2, "LDA": -46.1, "HSE06": -42.7, "methods_agree_on_the_sign": "yes"}, "the best-oriented polar phase's energy over that of the polar phase in the film's named orientation, in meV per formula unit": {"r²SCAN+rVV10": -61.9, "r²SCAN": -59.4, "PBEsol": -58.8, "LDA": -61.8, "HSE06": -63.6, "methods_agree_on_the_sign": "yes"}, "the polar phase's gap, in eV": {"r²SCAN+rVV10": 0.07, "r²SCAN": 0.06, "PBEsol": 0.04, "LDA": 0.03, "HSE06": 0.06, "methods_agree_on_the_sign": "too close to tell"}, "the polar phase's last filled and first empty levels, in eV": {"HSE06": [0.06, 0.12]}}, "phases": {"polar orthorhombic (Pca2₁)": {"search": "PET-MAD relaxed 17 starts, of which 17 kept this phase, and r²SCAN+rVV10 refined 1.", "r²SCAN+rVV10": {"a_b_c_A": [5.084, 4.887, 5.18], "angles_deg": [89.9, 90.2, 90.0], "volume_per_cation_site_A3": 32.17, "by_element": {"Mg": {"coordination": 5.6, "bond_A": 2.08, "bader_charge_e": 1.76}, "Hf": {"coordination": 6.7, "bond_A": 2.104, "bader_charge_e": 2.72}, "Zr": {"coordination": 6.7, "bond_A": 2.119, "bader_charge_e": 2.68}, "O": {"coordination": 3.4, "bond_A": 2.109, "bader_charge_e": -1.36}}, "mean_anion_shifts_from_fluorite_A": {"tetragonal_along_a": 0.324, "polar_along_c": 0.294, "antipolar_along_c": 0.295}, "mean_stress_in_the_plane_GPa": -15.1, "rms_shift_from_the_pure_phase_A": 0.1}, "r²SCAN": {"a_b_c_A": [5.1, 4.898, 5.191], "angles_deg": [89.9, 90.2, 90.0]}, "PBEsol": {"a_b_c_A": [5.077, 4.882, 5.175], "angles_deg": [89.9, 90.2, 90.0]}, "LDA": {"a_b_c_A": [5.032, 4.846, 5.137], "angles_deg": [89.9, 90.3, 90.0]}, "gap_eV": {"r²SCAN+rVV10": 4.17, "r²SCAN": 4.23, "PBEsol": 3.71, "LDA": 3.68, "HSE06": 5.32}, "lowest_sites_found": [{"what": "anion vacancy", "bonded_sites": ["Hf", "Mg", "Zr"], "nearest_dopant_A": 2.0}]}, "monoclinic (P2₁/c)": {"search": "PET-MAD relaxed 20 starts, of which 20 kept this phase, and r²SCAN+rVV10 refined 4.", "r²SCAN+rVV10": {"a_b_c_A": [5.084, 4.887, 5.396], "angles_deg": [97.6, 90.0, 90.0], "volume_per_cation_site_A3": 33.22, "by_element": {"Mg": {"coordination": 5.7, "bond_A": 2.087, "bader_charge_e": 1.76}, "Hf": {"coordination": 6.6, "bond_A": 2.098, "bader_charge_e": 2.71}, "Zr": {"coordination": 6.5, "bond_A": 2.109, "bader_charge_e": 2.67}, "O": {"coordination": 3.4, "bond_A": 2.103, "bader_charge_e": -1.35}}, "mean_stress_in_the_plane_GPa": -14.3}, "r²SCAN": {"a_b_c_A": [5.1, 4.898, 5.427], "angles_deg": [97.8, 90.0, 90.0]}, "PBEsol": {"a_b_c_A": [5.077, 4.882, 5.404], "angles_deg": [98.0, 90.0, 90.0]}, "LDA": {"a_b_c_A": [5.032, 4.846, 5.354], "angles_deg": [98.0, 90.0, 90.0]}, "gap_eV": {"r²SCAN+rVV10": 4.24, "r²SCAN": 4.29, "PBEsol": 3.69, "LDA": 3.68, "HSE06": 5.37}, "last_filled_and_first_empty_levels'_shifts_from_the_polar_phase_eV": {"HSE06": [-0.07, -0.01]}, "lowest_sites_found": [{"what": "anion vacancy", "bonded_sites": ["Hf", "Mg", "Zr"], "nearest_dopant_A": 2.0}]}, "antipolar orthorhombic (Pbca)": {"search": "PET-MAD relaxed 17 starts, of which 17 kept this phase, and r²SCAN+rVV10 refined 1.", "r²SCAN+rVV10": {"a_b_c_A": [5.084, 4.887, 5.282], "angles_deg": [89.7, 89.8, 90.0], "volume_per_cation_site_A3": 32.81, "by_element": {"Mg": {"coordination": 5.9, "bond_A": 2.12, "bader_charge_e": 1.77}, "Hf": {"coordination": 6.7, "bond_A": 2.12, "bader_charge_e": 2.72}, "Zr": {"coordination": 6.8, "bond_A": 2.14, "bader_charge_e": 2.68}, "O": {"coordination": 3.4, "bond_A": 2.128, "bader_charge_e": -1.36}}, "mean_stress_in_the_plane_GPa": -4.3}, "r²SCAN": {"a_b_c_A": [5.1, 4.898, 5.292], "angles_deg": [89.7, 89.8, 90.0]}, "PBEsol": {"a_b_c_A": [5.077, 4.882, 5.276], "angles_deg": [89.7, 89.8, 90.0]}, "LDA": {"a_b_c_A": [5.032, 4.846, 5.237], "angles_deg": [89.7, 89.8, 90.0]}, "gap_eV": {"r²SCAN+rVV10": 4.32, "r²SCAN": 4.39, "PBEsol": 3.86, "LDA": 3.82, "HSE06": 5.48}, "last_filled_and_first_empty_levels'_shifts_from_the_polar_phase_eV": {"HSE06": [-0.2, -0.03]}, "lowest_sites_found": [{"what": "anion vacancy", "bonded_sites": ["Hf", "Hf", "Mg"], "nearest_dopant_A": 2.0}]}, "tetragonal (P4₂/nmc)": {"search": "PET-MAD relaxed 17 starts, of which 17 kept this phase, and r²SCAN+rVV10 refined 1.", "r²SCAN+rVV10": {"a_b_c_A": [5.084, 4.887, 5.218], "angles_deg": [90.1, 90.1, 90.0], "volume_per_cation_site_A3": 32.41, "by_element": {"Mg": {"coordination": 5.1, "bond_A": 2.082, "bader_charge_e": 1.77}, "Hf": {"coordination": 6.6, "bond_A": 2.12, "bader_charge_e": 2.73}, "Zr": {"coordination": 6.7, "bond_A": 2.138, "bader_charge_e": 2.69}, "O": {"coordination": 3.3, "bond_A": 2.128, "bader_charge_e": -1.36}}, "mean_stress_in_the_plane_GPa": -9.2, "rms_shift_from_the_pure_phase_A": 0.1, "share_of_Hf_and_Zr_with_eight_bonds_of_those_that_vacancies_allow": 1}, "r²SCAN": {"a_b_c_A": [5.1, 4.898, 5.244], "angles_deg": [90.3, 90.0, 90.0]}, "PBEsol": {"a_b_c_A": [5.077, 4.882, 5.204], "angles_deg": [90.1, 90.1, 90.0]}, "LDA": {"a_b_c_A": [5.032, 4.846, 5.137], "angles_deg": [90.1, 90.1, 90.0]}, "gap_eV": {"r²SCAN+rVV10": 4.52, "r²SCAN": 4.55, "PBEsol": 4.02, "LDA": 3.99, "HSE06": 5.65}, "last_filled_and_first_empty_levels'_shifts_from_the_polar_phase_eV": {"HSE06": [-0.03, 0.31]}, "lowest_sites_found": [{"what": "anion vacancy", "bonded_sites": ["Hf", "Hf", "Mg", "Zr"], "nearest_dopant_A": 2.0}]}, "non-polar orthorhombic (Pbcn)": {"search": "PET-MAD relaxed 1 start, of which 0 kept this phase, and r²SCAN+rVV10 refined 1.", "not_found": "In r²SCAN+rVV10 it relaxed to a structure nearer to the polar phase. It ended 0.09 Å rms from the pure polar phase, with 0 atoms over 0.7 Å from its sites, and 6% of the way to the antipolar phase. That end lies at -61.2 meV per formula unit from the polar phase."}, "best-oriented polar": {"search": "PET-MAD relaxed 18 starts, of which 18 kept this phase, and r²SCAN+rVV10 refined 1.", "r²SCAN+rVV10": {"a_b_c_A": [5.084, 4.887, 5.302], "angles_deg": [89.7, 90.2, 90.0], "volume_per_cation_site_A3": 32.93, "by_element": {"Mg": {"coordination": 5.5, "bond_A": 2.099, "bader_charge_e": 1.76}, "Hf": {"coordination": 6.7, "bond_A": 2.119, "bader_charge_e": 2.72}, "Zr": {"coordination": 6.7, "bond_A": 2.133, "bader_charge_e": 2.68}, "O": {"coordination": 3.4, "bond_A": 2.124, "bader_charge_e": -1.36}}, "mean_stress_in_the_plane_GPa": -5.6}, "r²SCAN": {"a_b_c_A": [5.1, 4.898, 5.316], "angles_deg": [89.7, 90.1, 90.0]}, "PBEsol": {"a_b_c_A": [5.077, 4.882, 5.295], "angles_deg": [89.7, 90.2, 90.0]}, "LDA": {"a_b_c_A": [5.032, 4.846, 5.252], "angles_deg": [89.7, 90.2, 90.0]}, "gap_eV": {"r²SCAN+rVV10": 4.14, "r²SCAN": 4.22, "PBEsol": 3.72, "LDA": 3.68, "HSE06": 5.3}, "last_filled_and_first_empty_levels'_shifts_from_the_polar_phase_eV": {"HSE06": [-0.1, -0.12]}}}, "r²SCAN+rVV10_structure_of_the_polar_phase": {"cell_A": [[10.168, 0.0, 0.0], [0.0, 9.774, 0.0], [-0.043, 0.023, 10.359]], "fractional_positions": {"Mg": "0.0240 0.0286 0.0092", "Hf": "0.0183 0.0113 0.4952; 0.9841 0.2368 0.7482; 0.0177 0.5071 0.4985; 0.9841 0.7419 0.2526; 0.2681 0.2390 0.4990; 0.2680 0.7406 0.4993; 0.4828 0.2390 0.2501; 0.4837 0.2375 0.7485; 0.5111 0.5062 0.0020; 0.5176 0.5094 0.5025; 0.4803 0.7397 0.2513; 0.7378 0.0120 0.7486; 0.7718 0.2354 0.9972; 0.7678 0.2390 0.4993; 0.7499 0.7362 0.0132", "Zr": "0.9851 0.2380 0.2464; 0.0136 0.5127 0.0010; 0.9912 0.7380 0.7369; 0.2313 0.0105 0.2481; 0.2276 0.0109 0.7516; 0.2651 0.2388 0.9981; 0.2332 0.5103 0.2486; 0.2349 0.5061 0.7511; 0.2601 0.7462 0.9970; 0.5190 0.0115 0.9988; 0.5173 0.0108 0.4993; 0.4829 0.7406 0.7500; 0.7367 0.0131 0.2459; 0.7339 0.5047 0.2537; 0.7356 0.5078 0.7574; 0.7655 0.7404 0.5015", "O": "0.1317 0.1514 0.1251; 0.1219 0.1505 0.3751; 0.1289 0.1484 0.6219; 0.1259 0.1582 0.8702; 0.0615 0.4168 0.1832; 0.1863 0.4128 0.4341; 0.0645 0.4121 0.6820; 0.1869 0.4183 0.9405; 0.1261 0.6537 0.1242; 0.1210 0.6488 0.3754; 0.1327 0.6454 0.6213; 0.1147 0.6454 0.8716; 0.0619 0.9156 0.1946; 0.1884 0.9146 0.4357; 0.0628 0.9133 0.6734; 0.1536 0.9030 0.9232; 0.3825 0.1019 0.1232; 0.3712 0.1028 0.3742; 0.3796 0.1012 0.6245; 0.3716 0.0989 0.8740; 0.3141 0.3364 0.1858; 0.4376 0.3365 0.4351; 0.3154 0.3352 0.6818; 0.4365 0.3359 0.9286; 0.3778 0.6029 0.1250; 0.3706 0.6017 0.3760; 0.3810 0.6015 0.6247; 0.3666 0.6042 0.8767; 0.3147 0.8383 0.1805; 0.4368 0.8368 0.4319; 0.3122 0.8361 0.6835; 0.4316 0.8412 0.9326; 0.6302 0.1507 0.1229; 0.6222 0.1495 0.3732; 0.6304 0.1496 0.6242; 0.6238 0.1486 0.8734; 0.5617 0.4122 0.1852; 0.6859 0.4131 0.4365; 0.5655 0.4139 0.6879; 0.6880 0.4170 0.9406; 0.6240 0.6441 0.1305; 0.6185 0.6482 0.3774; 0.6326 0.6463 0.6296; 0.6132 0.6465 0.8815; 0.5683 0.9086 0.1788; 0.6874 0.9139 0.4324; 0.5662 0.9138 0.6849; 0.6987 0.9124 0.9331; 0.8804 0.1036 0.1215; 0.8714 0.1022 0.3733; 0.8802 0.1011 0.6212; 0.8757 0.0991 0.8721; 0.8146 0.3370 0.1785; 0.9344 0.3371 0.4318; 0.8129 0.3366 0.6818; 0.9302 0.3476 0.9206; 0.8759 0.6033 0.1269; 0.8704 0.6021 0.3772; 0.8826 0.5988 0.6271; 0.8703 0.6409 0.8826; 0.8170 0.8384 0.1769; 0.9364 0.8358 0.4352; 0.8176 0.8376 0.6870"}}, "run_times": ["one phase's search with PET-MAD, and its r²SCAN+rVV10 relaxations in our DFT code, 10 runs (95 atoms): 523 to 2,620 s each on 4 vCPUs (AMD EPYC).", "tighter r²SCAN+rVV10 relaxations of the phases in our DFT code, 6 runs (95 atoms): 53 to 122 s each on 8 vCPUs (AMD EPYC, Intel Xeon).", "one phase's r²SCAN+rVV10 relaxations in our DFT code as a clamped film, with starts and steps from PET-MAD, 6 runs (95 atoms): 118 to 432 s each on 8 vCPUs (AMD EPYC, Intel Xeon).", "r²SCAN+rVV10 single points in our DFT code, with a search for lower electronic states and Bader charges (95 atoms): 2,025 s on 8 vCPUs (AMD EPYC).", "the phases, bands and saddle relaxed again in r²SCAN, in our DFT code, with steps from PET-MAD (95 atoms): 2,628 s on 8 vCPUs (Intel Xeon).", "tighter r²SCAN relaxations of the phases in our DFT code (95 atoms): 318 s on 8 vCPUs (AMD EPYC).", "r²SCAN single points in our DFT code, with a search for lower electronic states (95 atoms): 741 s on 8 vCPUs (AMD EPYC).", "the phases, bands and saddle relaxed again in PBEsol, in our DFT code, with steps from PET-MAD (95 atoms): 2,369 s on 8 vCPUs (Intel Xeon).", "tighter PBEsol relaxations of the phases in our DFT code (95 atoms): 751 s on 8 vCPUs (Intel Xeon).", "PBEsol single points in our DFT code, with a search for lower electronic states (95 atoms): 200 s on 8 vCPUs (AMD EPYC).", "the phases, bands and saddle relaxed again in LDA, in our DFT code, with steps from PET-MAD (95 atoms): 4,454 s on 8 vCPUs (Intel Xeon).", "tighter LDA relaxations of the phases in our DFT code (95 atoms): 169 s on 8 vCPUs (AMD EPYC).", "LDA single points in our DFT code, with a search for lower electronic states (95 atoms): 365 s on 8 vCPUs (Intel Xeon).", "HSE06 single points in our DFT code, with a search for lower electronic states (95 atoms): 7,571 s on 16 vCPUs (Intel Xeon)."]}